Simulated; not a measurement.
{"formula": "EuRuO4", "space_group": "Pbcn", "property": "band gap", "method": {"name": "HSE06, without phonons or spin–orbit coupling", "program": "dft", "known_error": "In our one test on a magnet of a 4d or 5d metal HSE06's gap was about 2 eV wider than the measured one, and in 44 magnetic insulators of 3d metals it missed by 0.7 eV on average."}, "notes": ["HSE06's band edges were sought on its k-mesh, at points where the ground state's bands lie at or near their edges, and where its own levels pointed to a narrower gap. So a place that symmetry doesn't fix is usually taken from those bands, and is only rough.", "Excitations within a partly filled d shell can absorb light far below this gap.", "HSE06 with spin–orbit coupling isn't set up here for magnets.", "Spin–orbit coupling, which is left out, splits a partly filled f shell, and may change this gap markedly.", "Coordinates of k are in the reciprocal axes of the conventional cell.", "The remaining notes are on the crystal's structure and ground state.", "r²SCAN puts Eu's filled 4f levels too high, which narrows the gap of a compound of divalent Eu or closes it, and its volume can be 5% too small. It also binds trivalent Eu too weakly, by about 0.6 eV for each Eu atom beyond its usual error, in our test against measurement.", "r²SCAN can choose the wrong magnetic order, or give one to a crystal that really has none."], "caution": "Some of these results are doubtful; see the notes after them.", "structure": {"cell": {"a": 5.184, "b": 12.388, "c": 5.055}, "sites": [["Eu", "4c", 0, 0.1645, 0.25], ["Ru", "4c", 0, 0.4293, 0.25], ["O", "8d", 0.2046, 0.4548, 0.564], ["O", "8d", 0.218, 0.3216, 0.1132]], "relaxed_in": "r²SCAN", "starting_structure": "a guess, made by putting other elements into another crystal's structure, and relaxing or resizing it with learned potentials"}, "values": {"band_gap_eV": 2.52, "gap_type": "direct", "valence_top_at": "near k = (0.33, 0, 0)", "conduction_bottom_at": "near k = (0.33, 0, 0)", "least_direct_gap_eV": 2.52, "band_gap_with_spin_orbit_eV": null}, "ground_state": {"method": "r²SCAN", "program": "dft", "energy_above_hull_meV_per_atom": 0, "band_gap_eV": 0.32, "magnetic_order": "antiferromagnetic"}, "notes_on_the_results": {"notes": ["The valence bands are as high at the zone-boundary point k = (0, 0, 0.5), to within 0.01 eV.", "HSE06 can hold up moments and open a false gap in a compound of a 4d or 5d metal that is really a metal, as many ruthenates and molybdates are.", "The remaining notes are on the crystal's structure and ground state.", "Its Eu has a moment of about 6 μB, which marks it as trivalent, or nearly so. The real trivalent ion has no moment in its ground state, since its orbital moment, which is left out here, cancels its spin. r²SCAN also puts its one empty majority-spin 4f level at or just above the Fermi level, which closes any real gap or makes it far too narrow.", "The ground state leaves out spin–orbit coupling, which is strong on Ru, and can change or remove the moments, and with them the order and any gap."]}, "run_times": {"this_property": ["HSE06 single point with band energies (24 atoms, 24 k-points, bands at 8 k-points, spin-polarised): 3.3 min on 16 vCPUs (Intel Xeon)."]}}